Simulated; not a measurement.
{"material": "amorphous SiO₂/largely crystalline HfO₂ with an oxide layer of 50% La and 50% Ta", "family": "dipole layers between amorphous silica and largely crystalline hafnia", "design": {"dopant": "La", "codopant": "Ta", "share": 50}, "added_cations_1e14_per_cm2": {"La": 3.63, "Ta": 3.63}, "method": "Learned potentials made this structure. NEP89 quenched the two films, and PET-MAD relaxed them, and then, with every mass set to 25 u, melted the middle of the stack at 5000 K, held it at 3200 K for 4.5 ps, cooled it to 1400 K in 9 ps and then to 100 K, and relaxed it. r²SCAN at 500 eV (PAW, Γ point, dipole correction) then relaxed it for up to 12 steps, towards 0.12 eV/Å. Atoms tagged 0 stayed where the potentials put them, and those tagged 2 moved as one body. The undoped stacks' and crystalline oxides' values were calculated beforehand in the DFT code, with the same PAW files. A threshold shift is the vacuum step of a blank, which is the same stack with a layer of HfO₂, less this stack's.", "check_against_measurements": "This method missed its check: for six elements, differences between mean shifts were 0.32 V off, where 0.25 was allowed and predicting no change gives 0.44. That supports a large change's direction, and not its size. The other quantities are unchecked.", "limits": "There is no silicon channel, gate metal or fixed charge, and the layer was put at the interface by hand. The potentials have no explicit long-range electrostatics. PET-MAD's energies favour large dipoles more than r²SCAN's do, so it probably exaggerates differences between layers. The slab's free faces can set its gap. The melt's height is fixed by an assumed volume for each oxide, which the added thickness mostly repeats.", "note": "This is one small glass. Its step scatters from glass to glass by 0.6 to 1.2 V, depending on the layer, so only the mean of many is a prediction. A state's shares are as the DFT code divides it among the atoms, and another division would give other shares.", "zero_of_the_shifts": "The blank only adds HfO₂ to HfO₂, which should shift nothing, yet its vacuum step lies 0.26 ± 0.05 V from that of the stack with no layer, for an unknown cause. So the zero of these shifts is unsure by about that much, and those from the blank were mostly more negative than the measured ones.", "threshold_shift_of_all_cells_V": {"mean": -0.384, "standard_error": 0.066, "cells": 128, "mean_from_the_stack_with_no_layer": -0.119}, "r2SCAN": {"vacuum_step_hafnia_less_silica_eV": -1.801, "slab_gap_eV": 4.137, "highest_filled_state_shares": {"Si": 0.0, "O": 0.94, "Hf": 0.03, "La": 0.02, "Ta": 0.01}, "lowest_empty_state_shares": {"Si": 0.0, "O": 0.38, "Hf": 0.18, "La": 0.02, "Ta": 0.41}, "threshold_shift_V": 0.006, "largest_force_left_eV_per_angstrom": 0.064, "dopants": {"La": {"effective_coordination_number": 5.97, "oxygen_bond_angstrom": 2.438, "share_of_its_oxygens_on_Si": 0.2, "share_of_its_oxygens_on_Hf": 0.65}, "Ta": {"effective_coordination_number": 4.82, "oxygen_bond_angstrom": 1.92, "share_of_its_oxygens_on_Si": 0.15, "share_of_its_oxygens_on_Hf": 0.65}}, "Si_O_Si_bridges": 45, "oxygens_on_one_Si": 6, "O_O_bonds": 0}, "structure_from_the_learned_potentials": {"cell_angstrom": [10.5, 10.5, 29.0], "elements": "Si O O Si O O Si O O O O O O O O O O O Si Si O Si O O O O Si Si O O Si O O Si Si O Si O Si Si O O O O Si Si O O O O O O O Si Si O O O Si Si Si O O Si O O O Si O O O Si O O O O Hf O O O O Hf O O O O Hf O O O O O O Hf O Hf O O Hf O O O O Hf Hf Hf Hf Hf O Hf Hf Hf Hf O Hf Hf Hf O Hf O O O O Hf O Hf O O O O O O O O O O Hf O O Hf O Hf O O O La O O O La O Ta La O O O O O O La O Ta O O O Ta Ta O", "tags": "001001101000110110010000100110111011001001111000011011011100100101110101111211211112112222121222212212221121211121221122111221112212122211222112111111111111111111111111", "positions_angstrom": [[9.808, 4.388, 5.848], [6.827, 3.411, 7.642], [9.707, 6.697, 11.852], [0.954, 9.727, 6.295], [6.502, 7.398, 5.299], [5.028, 6.9, 9.659], [2.966, 4.48, 8.994], [2.878, 5.903, 8.204], [8.678, 7.55, 9.594], [0.759, 0.532, 5.31], [5.803, 4.938, 5.851], [9.678, 7.114, 7.303], [4.908, 5.758, 12.0], [4.161, 1.15, 11.359], [9.866, 4.404, 7.463], [3.042, 8.334, 9.062], [9.19, 1.578, 11.693], [4.779, 7.23, 7.136], [6.358, 0.833, 6.283], [8.491, 0.235, 10.978], [8.28, 4.0, 5.454], [10.03, 7.358, 5.74], [0.396, 3.266, 5.355], [7.738, 0.859, 7.182], [6.315, 4.718, 9.929], [0.888, 8.255, 5.614], [6.811, 3.658, 6.045], [10.048, 7.035, 10.318], [2.426, 9.799, 11.109], [4.859, 0.7, 6.999], [0.102, 4.264, 8.882], [2.7, 7.17, 11.497], [6.052, 2.289, 12.619], [3.263, 0.778, 7.434], [5.85, 3.534, 8.933], [2.994, 4.694, 10.614], [3.914, 7.117, 8.48], [10.159, 9.804, 7.317], [5.746, 1.491, 11.24], [6.037, 6.415, 6.494], [4.265, 3.652, 8.461], [10.358, 3.052, 16.933], [5.99, 2.214, 9.82], [1.608, 3.733, 8.619], [3.292, 5.694, 11.886], [0.844, 1.93, 6.16], [7.196, 6.24, 7.653], [6.655, 10.052, 5.302], [10.175, 5.834, 5.173], [1.465, 1.704, 11.026], [0.106, 5.704, 9.6], [2.39, 1.992, 6.723], [0.66, 8.175, 10.176], [2.768, 0.797, 10.615], [7.415, 8.677, 5.696], [8.974, 9.535, 11.903], [10.006, 3.231, 9.972], [3.083, 0.911, 9.032], [9.21, 0.554, 7.829], [8.287, 7.394, 8.071], [0.035, 2.448, 11.292], [6.299, 2.237, 5.439], [8.869, 8.301, 5.052], [2.227, 8.341, 10.479], [10.222, 1.77, 7.36], [7.101, 6.799, 11.438], [6.857, 0.299, 11.165], [5.876, 6.044, 10.74], [7.6, 8.695, 7.339], [8.977, 0.335, 9.42], [2.43, 9.941, 6.963], [8.251, 6.38, 12.505], [5.76, 7.842, 16.112], [9.639, 4.639, 14.906], [9.541, 1.604, 14.628], [6.249, 8.857, 23.937], [10.071, 4.036, 18.582], [9.763, 2.539, 19.872], [2.751, 8.859, 23.938], [4.483, 10.474, 17.353], [2.518, 0.001, 20.254], [0.857, 6.946, 19.863], [7.32, 3.207, 14.757], [4.495, 6.454, 21.934], [5.644, 2.37, 16.54], [4.134, 2.926, 18.529], [4.494, 2.456, 23.51], [9.747, 6.418, 23.895], [0.997, 9.178, 22.125], [2.747, 3.604, 23.948], [1.545, 3.029, 19.181], [6.245, 1.163, 23.881], [7.411, 7.616, 18.416], [2.748, 10.294, 22.405], [0.99, 1.208, 21.925], [6.249, 10.294, 22.408], [4.493, 1.203, 21.925], [9.809, 7.413, 17.097], [9.748, 10.298, 22.411], [9.749, 8.861, 23.943], [7.023, 2.672, 19.083], [4.498, 9.176, 22.119], [7.998, 1.207, 21.929], [4.499, 7.71, 23.515], [5.924, 3.812, 17.893], [8.182, 1.319, 19.806], [0.995, 2.456, 23.515], [9.16, 9.107, 18.391], [6.242, 3.605, 23.938], [0.884, 1.079, 19.638], [8.045, 6.296, 19.762], [6.175, 9.218, 17.475], [8.0, 7.71, 23.516], [6.2, 5.547, 20.232], [6.246, 5.044, 22.414], [2.746, 5.045, 22.421], [4.463, 6.741, 19.881], [7.373, 10.156, 19.06], [0.998, 7.712, 23.52], [9.745, 1.165, 23.886], [9.851, 5.312, 20.296], [0.902, 8.707, 18.446], [6.624, 0.232, 14.598], [9.747, 5.048, 22.422], [8.001, 6.456, 21.933], [3.029, 9.431, 18.587], [2.7, 7.782, 19.943], [1.982, 0.682, 17.824], [7.998, 3.93, 22.128], [8.001, 9.179, 22.123], [1.858, 1.859, 15.555], [2.748, 6.417, 23.891], [9.514, 7.771, 19.944], [2.743, 1.163, 23.876], [0.996, 3.931, 22.133], [6.25, 6.414, 23.886], [3.586, 1.734, 16.7], [8.251, 4.949, 18.202], [4.493, 3.927, 22.123], [7.996, 2.458, 23.515], [9.745, 3.607, 23.947], [0.184, 1.171, 16.249], [0.366, 9.557, 15.563], [0.993, 6.459, 21.937], [2.91, 4.108, 16.621], [8.632, 9.645, 14.145], [9.795, 10.406, 20.339], [8.125, 7.218, 13.887], [4.912, 8.499, 18.999], [4.107, 6.342, 15.785], [8.051, 9.364, 16.619], [0.997, 7.986, 16.429], [7.851, 6.422, 16.119], [2.885, 5.254, 20.288], [4.094, 1.775, 14.713], [1.47, 6.547, 15.392], [0.147, 3.352, 12.646], [2.862, 5.22, 13.346], [9.818, 0.597, 18.059], [1.474, 4.085, 14.721], [4.356, 5.589, 18.23], [5.932, 1.901, 14.518], [8.142, 4.755, 12.667], [2.868, 8.16, 16.923], [6.034, 5.076, 16.332], [8.919, 3.413, 13.808], [2.775, 4.313, 18.566], [1.106, 5.539, 18.34]]}, "structure_after_r2SCAN": {"cell_angstrom": [10.5, 10.5, 29.0], "elements": "Si O O Si O O Si O O O O O O O O O O O Si Si O Si O O O O Si Si O O Si O O Si Si O Si O Si Si O O O O Si Si O O O O O O O Si Si O O O Si Si Si O O Si O O O Si O O O Si O O O O Hf O O O O Hf O O O O Hf O O O O O O Hf O Hf O O Hf O O O O Hf Hf Hf Hf Hf O Hf Hf Hf Hf O Hf Hf Hf O Hf O O O O Hf O Hf O O O O O O O O O O Hf O O Hf O Hf O O O La O O O La O Ta La O O O O O O La O Ta O O O Ta Ta O", "tags": "001001101000110110010000100110111011001001111000011011011100100101110101111211211112112222121222212212221121211121221122111221112212122211222112111111111111111111111111", "positions_angstrom": [[9.808, 4.388, 5.848], [6.827, 3.411, 7.642], [9.685, 6.56, 11.822], [0.954, 9.727, 6.295], [6.502, 7.398, 5.299], [5.013, 6.872, 9.658], [2.96, 4.473, 8.978], [2.878, 5.903, 8.204], [8.686, 7.523, 9.593], [0.759, 0.532, 5.31], [5.803, 4.938, 5.851], [9.678, 7.114, 7.303], [4.897, 5.708, 11.991], [4.113, 1.14, 11.33], [9.866, 4.404, 7.463], [3.032, 8.321, 9.073], [9.082, 1.56, 11.633], [4.779, 7.23, 7.136], [6.358, 0.833, 6.283], [8.427, 0.184, 10.933], [8.28, 4.0, 5.454], [10.03, 7.358, 5.74], [0.396, 3.266, 5.355], [7.738, 0.859, 7.182], [6.307, 4.681, 9.924], [0.888, 8.255, 5.614], [6.811, 3.658, 6.045], [10.046, 6.987, 10.312], [2.424, 9.76, 11.124], [4.859, 0.7, 6.999], [0.107, 4.243, 8.869], [2.699, 7.125, 11.499], [6.039, 2.202, 12.559], [3.263, 0.778, 7.434], [5.842, 3.509, 8.922], [2.976, 4.654, 10.602], [3.914, 7.117, 8.48], [10.159, 9.804, 7.317], [5.703, 1.424, 11.177], [6.037, 6.415, 6.494], [4.265, 3.652, 8.461], [10.246, 2.879, 16.776], [5.967, 2.167, 9.777], [1.61, 3.711, 8.601], [3.28, 5.64, 11.875], [0.844, 1.93, 6.16], [7.196, 6.24, 7.653], [6.655, 10.052, 5.302], [10.175, 5.834, 5.173], [1.384, 1.625, 10.983], [0.144, 5.684, 9.581], [2.39, 1.992, 6.723], [0.649, 8.139, 10.216], [2.72, 0.757, 10.601], [7.415, 8.677, 5.696], [8.941, 9.481, 11.826], [9.979, 3.202, 9.93], [3.058, 0.885, 9.028], [9.21, 0.554, 7.829], [8.287, 7.394, 8.071], [-0.035, 2.39, 11.244], [6.299, 2.237, 5.439], [8.869, 8.301, 5.052], [2.22, 8.304, 10.489], [10.222, 1.77, 7.36], [7.088, 6.764, 11.39], [6.789, 0.21, 11.076], [5.856, 6.003, 10.722], [7.6, 8.695, 7.339], [8.965, 0.308, 9.403], [2.43, 9.941, 6.963], [8.213, 6.227, 12.429], [5.625, 7.651, 15.962], [9.443, 4.453, 14.78], [9.411, 1.432, 14.489], [6.072, 8.648, 23.76], [9.911, 3.833, 18.426], [9.596, 2.333, 19.702], [2.574, 8.651, 23.761], [4.332, 10.266, 17.22], [2.346, -0.196, 20.085], [0.706, 6.737, 19.69], [7.2, 3.028, 14.728], [4.318, 6.245, 21.757], [5.437, 2.206, 16.377], [3.965, 2.718, 18.378], [4.316, 2.248, 23.333], [9.57, 6.209, 23.718], [0.82, 8.97, 21.948], [2.57, 3.396, 23.771], [1.382, 2.822, 19.033], [6.068, 0.955, 23.704], [7.244, 7.413, 18.268], [2.57, 10.085, 22.228], [0.812, 1.0, 21.748], [6.072, 10.086, 22.231], [4.316, 0.995, 21.748], [9.656, 7.25, 16.948], [9.571, 10.09, 22.234], [9.572, 8.653, 23.766], [6.891, 2.477, 18.85], [4.321, 8.968, 21.942], [7.82, 0.999, 21.752], [4.322, 7.502, 23.338], [5.733, 3.644, 17.74], [8.012, 1.126, 19.626], [0.818, 2.248, 23.338], [9.008, 8.924, 18.257], [6.065, 3.396, 23.761], [0.72, 0.883, 19.458], [7.883, 6.091, 19.592], [6.025, 9.017, 17.332], [7.823, 7.502, 23.339], [6.033, 5.331, 20.059], [6.068, 4.836, 22.237], [2.569, 4.837, 22.244], [4.289, 6.532, 19.717], [7.203, 9.954, 18.915], [0.821, 7.504, 23.343], [9.568, 0.957, 23.709], [9.692, 5.1, 20.132], [0.752, 8.512, 18.299], [6.574, 0.053, 14.489], [9.57, 4.839, 22.244], [7.824, 6.248, 21.756], [2.89, 9.234, 18.439], [2.542, 7.585, 19.782], [1.824, 0.486, 17.631], [7.821, 3.722, 21.951], [7.824, 8.97, 21.946], [1.727, 1.739, 15.361], [2.57, 6.209, 23.714], [9.363, 7.553, 19.781], [2.566, 0.954, 23.699], [0.819, 3.723, 21.956], [6.073, 6.206, 23.709], [3.425, 1.504, 16.516], [8.108, 4.766, 18.035], [4.316, 3.719, 21.946], [7.818, 2.25, 23.338], [9.568, 3.399, 23.77], [0.079, 1.015, 16.087], [0.251, 9.402, 15.41], [0.816, 6.25, 21.76], [2.769, 3.934, 16.461], [8.572, 9.442, 14.059], [9.62, 10.205, 20.16], [8.086, 7.044, 13.817], [4.764, 8.293, 18.861], [3.953, 6.184, 15.599], [7.906, 9.168, 16.49], [0.84, 7.827, 16.289], [7.691, 6.222, 15.999], [2.696, 5.058, 20.119], [4.007, 1.308, 14.577], [1.287, 6.409, 15.216], [0.069, 3.274, 12.599], [2.846, 5.142, 13.328], [9.674, 0.404, 17.882], [1.269, 3.998, 14.606], [4.19, 5.38, 18.081], [5.816, 1.68, 14.432], [8.018, 4.61, 12.532], [2.716, 7.958, 16.787], [5.84, 4.882, 16.177], [8.723, 3.217, 13.685], [2.613, 4.1, 18.392], [0.939, 5.34, 18.16]]}, "run_times": ["melt and quench of 2 cells with the learned potential PET-MAD, 64 runs (168 atoms): 2,310 to 6,753 s each on 4 vCPUs (AMD EPYC, Intel Xeon).", "r²SCAN relaxation, 128 runs (168 atoms): 128 to 709 s each on 16 vCPUs (AMD EPYC, Intel Xeon).", "HSE06 single point, 4 runs (168 atoms): 451 to 754 s each on 16 vCPUs (AMD EPYC)."]}